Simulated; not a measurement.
{"formula": "BeZnSn2As4", "space_group": "I-42m", "property": "Seebeck coefficient against doping and temperature", "of": {"carriers": "electrons"}, "method": {"name": "Boltzmann equation at a constant relaxation time, on r²SCAN's bands with spin–orbit coupling", "program": "The DFT code and BoltzTraP2 26.3.1", "known_error": "In our tests on 18 doped crystals with gaps under 1 eV in r²SCAN, it missed 76 measured coefficients by 24 μV/K in the median, and nine in ten by under 100."}, "notes": ["The undoped values hang on the gap, and the coefficient above all on the assumption that electrons and holes have the same relaxation time. At 300 K they hold only for a perfect crystal, since a real one's defects can outnumber so few carriers.", "Each mass is that of one parabolic band with as many electrons and the same conductivity or Seebeck coefficient. Those are of the electrons alone, and count the undoped crystal's own among them.", "The values without an axis are for grains of all orientations side by side.", "While one sign of carrier conducts, the coefficient depends on how the relaxation time changes with energy, and not on its length. The second set of values has scattering in proportion to the density of states, which in doped crystals missed measurements by more, nearly always falling short, and sometimes had the wrong sign.", "Doping only moves the Fermi level in the static crystal's bands, which is crude at 10²¹ per cm³. Phonon drag and polarons are left out, and whether the crystal can be so doped or so heated isn't calculated.", "The remaining notes are on the crystal's structure and ground state.", "With spin–orbit coupling a gap in r²SCAN is usually too narrow, so it needn't be nearer the real one than the gap without."], "caution": "Some of these results are doubtful; see the notes after them.", "structure": {"cell": {"a": 5.781, "c": 11.359}, "sites": [["Be", "2a", 0, 0, 0], ["Zn", "2b", 0, 0, 0.5], ["Sn", "4d", 0, 0.5, 0.25], ["As", "8i", 0.2364, 0.2364, 0.1066]], "relaxed_in": "r²SCAN", "starting_structure": "a calculated one from the Alexandria database"}, "values": {"net_doping_per_cm3": [1e+18, 1e+19, 1e+20, 1e+21], "seebeck_coefficient_microvolt_per_K": {"300 K": [-304, -131, -45, null], "600 K": [-368, -219, -92, null], "900 K": [-207, -266, -135, null]}, "seebeck_coefficient_with_scattering_by_density_of_states_microvolt_per_K": {"300 K": [-254, -87, -2, null], "600 K": [-317, -153, -21, null], "900 K": [-240, -192, -46, null]}, "seebeck_coefficient_by_axis_microvolt_per_K": {"a": {"300 K": [-305, -133, -46, null], "600 K": [-370, -221, -93, null], "900 K": [-210, -268, -137, null]}, "c": {"300 K": [-301, -128, -44, null], "600 K": [-366, -213, -90, null], "900 K": [-200, -260, -132, null]}}, "conductivity_over_relaxation_time_1e18_per_ohm_m_s": {"300 K": [0.2, 1.9, 16, null], "600 K": [0.2, 1.8, 15, null], "900 K": [0.6, 1.7, 14, null]}, "conductivity_over_relaxation_time_by_axis_1e18_per_ohm_m_s": {"a": {"300 K": [0.2, 1.9, 17, null], "600 K": [0.21, 1.9, 16, null], "900 K": [0.64, 1.8, 15, null]}, "c": {"300 K": [0.19, 1.8, 13, null], "600 K": [0.19, 1.6, 13, null], "900 K": [0.54, 1.6, 12, null]}}, "undoped_seebeck_coefficient_microvolt_per_K": {"300 K": -255, "600 K": -203, "900 K": -158}, "undoped_seebeck_coefficient_with_scattering_by_density_of_states_microvolt_per_K": {"300 K": -177, "600 K": -272, "900 K": -231}, "undoped_seebeck_coefficient_by_axis_microvolt_per_K": {"a": {"300 K": -204, "600 K": -196, "900 K": -161}, "c": {"300 K": -383, "600 K": -219, "900 K": -150}}, "undoped_conductivity_over_relaxation_time_1e18_per_ohm_m_s": {"300 K": 0.00058, "600 K": 0.076, "900 K": 0.54}, "undoped_conductivity_over_relaxation_time_by_axis_1e18_per_ohm_m_s": {"a": {"300 K": 0.00063, "600 K": 0.079, "900 K": 0.57}, "c": {"300 K": 0.0005, "600 K": 0.068, "900 K": 0.49}}, "undoped_carriers_of_each_sign_per_cm3": {"300 K": 1900000000000000.0, "600 K": 3e+17, "900 K": 2.4e+18}, "fermi_level_above_the_conduction_band_bottom_eV": {"300 K": [-0.02, 0.06, 0.27, null], "600 K": [-0.1, 0.03, 0.25, null], "900 K": [-0.14, -0.03, 0.22, null]}, "conductivity_mass_in_electron_masses": {"300 K": [0.14, 0.15, 0.18, null], "600 K": [0.15, 0.16, 0.19, null], "900 K": [0.17, 0.17, 0.2, null]}, "seebeck_mass_in_electron_masses": {"300 K": [0.23, 0.24, 0.33, null], "600 K": [0.25, 0.26, 0.35, null], "900 K": [0.29, 0.3, 0.38, null]}, "highest_power_factor_over_relaxation_time_1e10_W_per_m_K2_s": {"300 K": 3.9, "600 K": 15, "900 K": 30}, "doping_at_that_power_factor_per_cm3": {"300 K": 4e+20, "600 K": 4e+20, "900 K": 4e+20}, "seebeck_coefficient_at_that_power_factor_microvolt_per_K": {"300 K": -30, "600 K": -58, "900 K": -85}, "with_a_coefficient_of_at_least_100_microvolt_per_K": {"highest_power_factor_over_relaxation_time_1e10_W_per_m_K2_s": {"300 K": 3.3, "600 K": 12, "900 K": 29}, "doping_at_that_power_factor_per_cm3": {"300 K": 2e+19, "600 K": 8e+19, "900 K": 2e+20}, "seebeck_coefficient_at_that_power_factor_microvolt_per_K": {"300 K": -104, "600 K": -101, "900 K": -100}}, "gap_of_these_bands_eV": 0.37}, "ground_state": {"method": "r²SCAN", "program": "dft", "energy_above_hull_meV_per_atom": 4, "magnetic_order": "none"}, "notes_on_the_results": {"notes": ["The undoped crystal's own electrons and holes change the coefficient by 10 μV/K or more up to 10¹⁸ per cm³ at 600 K and up to 10¹⁹ at 900 K, and the second set's often at heavier doping and lower temperature too. Those values hang on the gap, and on giving electrons and holes the same relaxation time. r²SCAN usually makes a gap too narrow. HSE06 gives these bands a gap of 0.73 eV.", "The bands have a gap of 0.37 eV, against a gap of 0.48 eV without spin–orbit coupling.", "Within 0.3 eV of their bottom, the conduction bands have minima at the zone-boundary point k = (0.5, 0.5, 0) (2 valleys), at Γ (one valley, 0.12 eV higher) and at the zone-boundary point k = (0, 0, 1) (one valley, 0.29 eV higher). Here k is in the reciprocal axes of the conventional cell. Valleys with a barrier of under 15 meV between them count as one. Where two bands cross, the interpolation can make the crossing look like a valley.", "The sums count the calculated bands' states within 1.2 eV of the band edges, with BoltzTraP2's limit on the Fermi function's argument (fd._FD_XMAX) set to 60. For the second set, our script finds the mean squared velocity at each energy in bins of 0.005 meV, on up to eight randomly shifted k-meshes.", "BoltzTraP2 interpolated the bands from 197 k-points that symmetry leaves distinct, and misses further points near the edges by about 1 meV. As a check, the sums were repeated with those further points in the interpolation, with other random shifts. That changes the given tables of Seebeck coefficients and conductivities by 6% or less, with a coefficient's size taken as at least 86 μV/K and at most 500.", "A null Seebeck coefficient at one doping is where the Fermi level would lie over 0.5 eV beyond the gap, which wasn't calculated.", "The highest power factor is sought among the dopings of 10¹⁷ to 10²¹ per cm³ that give the coefficient the carriers' own sign, and leave the Fermi level within 0.5 eV of the gap. At 300, 600 and 900 K its coefficient is under 100 μV/K in size, so the carriers' own conduction of heat would leave a poor thermoelectric.", "The remaining notes are on the crystal's structure and ground state.", "In r²SCAN, a gap as narrow as this crystal's is often half the real one, or less."]}, "run_times": {"this_property": ["r²SCAN+SOC single point with band energies, 4 runs (8 atoms, 5×5×5 k-mesh): from 15 s (bands at 38 k-points) to 28 s (bands at 84 k-points) on 16 vCPUs (AMD EPYC), summing to 83 s.", "BoltzTraP2, band interpolation and Boltzmann transport, 2 runs (8 atoms, 12 bands): 32 s (197 irreducible k-points) and 35 s (233 irreducible k-points) on 4 vCPUs (AMD EPYC).", "BoltzTraP2, band interpolation and search for valleys (8 atoms, 12 bands, 197 irreducible k-points): 8 s on 4 vCPUs (AMD EPYC).", "Together these used 27 vCPU-minutes."]}}